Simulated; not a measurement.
{"formula": "PbFe2F8", "space_group": "I-42m", "property": "relaxed structure and formation energy", "method": {"name": "r²SCAN+U (U = 2.5 eV on Fe)", "program": "dft", "known_error": "On oxides and halides with a U in our tests, it missed measured formation enthalpies by 0.03 eV per atom and volumes by 1% on average. Its competing phases and elements may have used any of our builds. Put on one zero, their energies agreed within 0.13 meV per atom in nine of ten, but about one magnetic run in fifty ended in another state."}, "notes": ["The values with spin–orbit coupling rest on a further run, with no atom moved and the spins started along c. All the others leave it out. In our tests on four compounds of Pb, formation energies lay 0.12 eV per atom below measured enthalpies on average without the coupling, and 0.03 below with it.", "The hull is built from a list of measured and predicted phases of these elements, in the same method. Most of those were relaxed by a learned potential and then loosely by DFT, which in a few left the potential's cell as it was.", "The energies of the metals with a U, and of O₂, F₂ and Cl₂, each have a shift that is fitted to measured formation enthalpies.", "In our tests on fluorides of Cr and Co, the method favoured the metal's higher valence by about 0.2 eV per metal atom, which bears on the energy above the hull.", "A label such as F1 counts that element's sites, in the structure's order.", "The formation energy is relative to fcc Pb, Fe's fitted energy and F₂'s fitted energy.", "Our list of phases has no other structure of this formula, so none was compared.", "In our tests on five chlorides and bromides, the gap in r²SCAN with a U was up to 1.5 eV too narrow. We have tested no fluoride, whose gap may be several eV too narrow.", "r²SCAN+U can choose the wrong magnetic order, or give one to a crystal that really has none."], "values": {"formation_energy_eV_per_atom": -2.601, "energy_above_hull_meV_per_atom": 30, "band_gap_eV": 3.11, "gap_is_direct": false, "least_direct_gap_eV": 3.16, "density_g_per_cm3": 5.27, "volume_Å3_per_atom": 13.48, "magnetic_order": "antiferromagnetic", "kind_of_order_is_decided_in_this_method": true, "net_moment_μB_per_formula_unit": 0.0, "formation_energy_with_spin_orbit_eV_per_atom": -2.565, "band_gap_with_spin_orbit_eV": 3.09, "dimensions_of_bonding": 3, "is_polar": false, "nearest_neighbours_Å": {"Fe–F": 1.87, "Pb–F": 2.37}, "neighbours": {"Pb": "8 F (4 at 2.37 and 4 at 2.92 Å) [PbF₄ tetrahedron, angles 104 to 121°]", "Fe": "6 F (2 at 1.87, 2 at 1.98 and 2 at 1.99 Å) [FeF₆ octahedron]", "F1": "1 Fe at 1.87 Å and 1 Pb at 2.37 Å (Fe–F–Pb 164°)", "F2": "2 Fe at 1.98 and 1.99 Å (137° apart) and 1 Pb at 2.92 Å"}, "shortest_distances_of_other_pairs_Å": {"Fe–Fe": 3.69, "Pb–Fe": 3.97}, "lowest_mixture_of_other_formulas": [{"formula": "Pb3Fe2F12", "space_group": "P-1", "share_of_atoms": 0.515, "formation_energy_eV_per_atom": -2.625, "structure_is_from": "the Materials Project"}, {"formula": "FeF3", "space_group": "R-3c", "share_of_atoms": 0.485, "formation_energy_eV_per_atom": -2.638, "structure_is_from": "the Materials Project"}], "energy_above_that_mixture_meV_per_atom": 30}, "structure": {"cell": {"a": 4.79, "c": 12.929}, "sites": [["Pb", "2a", 0, 0, 0], ["Fe", "4e", 0, 0, 0.3071], ["F", "8i", 0.1954, 0.1954, 0.4097], ["F", "8i", 0.2069, 0.2069, 0.1985]], "relaxed_in": "r²SCAN+U (U = 2.5 eV on Fe)", "before_relaxation": {"source": "a calculated one from the Open Quantum Materials Database", "space_group": "I-4", "cell": {"a": 4.839, "c": 11.573}, "sites": [["Pb", "2a", 0, 0, 0], ["Fe", "4e", 0, 0, 0.3119], ["F", "8g", 0.1356, 0.2452, 0.4197], ["F", "8g", 0.1789, 0.7749, 0.8099]]}}, "notes_on_the_results": {"notes": ["DFT reaches this structure both by itself and after a learned potential has taken the relaxation's first steps. No distortion of lower symmetry was looked for, except any that an order of spins or orbitals brings, so the crystal may be unstable against one.", "The crystal's relaxation began in space group I-4 with 11 atoms in the primitive cell, and ended within 0.03 Å of the higher symmetry of space group I-42m.", "Through its 8 F, Pb shares edges with 2 Fe, and corners with 8 Fe. Through its 6 F, Fe shares an edge with 1 Pb, and corners with 4 Pb and 4 Fe (Fe–F–Fe 137°).", "Occupations of the d shells' natural orbitals, out of 1 for each spin, with U = 2.5 eV on Fe: Fe, majority 0.99 × 5 and minority 0.22, 0.19, 0.09, 0.08 × 2.", "The band gap is indirect, from a point near k = (0.54, 0.05, 0.01) to the zone-boundary point k = (0.5, 0.5, 0). The least direct gap lies at a point near k = (0.54, 0.05, 0.01). Here k is in the reciprocal axes of the conventional cell."]}, "run_times": {"relaxation_and_ground_state": ["The learned potential PET-OMat, first guess at the structure, which DFT may not use (11 atoms): 12 s on 4 vCPUs (Intel Xeon).", "r²SCAN+U single point, 16 runs: from 7 s (11 atoms, 36 k-points, light settings) to 38 s (11 atoms, 243 k-points, spin-polarised) on 4 vCPUs (Intel Xeon), summing to 5.2 min.", "r²SCAN+U single point, 3 runs (22 atoms, spin-polarised, light settings): from 9 s (32 k-points) to 12 s (72 k-points) on 16 vCPUs (Intel Xeon), summing to 32 s.", "r²SCAN+U relaxation, 3 runs (11 atoms, spin-polarised): from 13 s (75 k-points, 6 steps) to 17 s (243 k-points, 2 steps) on 16 vCPUs (Intel Xeon), summing to 46 s.", "r²SCAN+U relaxation, 2 runs (11 atoms, spin-polarised): 15 s (36 k-points, 2 steps) and 31 s (4×4×4 k-mesh, 6 steps) on 4 vCPUs (Intel Xeon).", "r²SCAN+U single point with band energies, 3 runs (11 atoms, 243 k-points, spin-polarised): from 15 s (bands at 45 k-points) to 26 s (bands at 67 k-points) on 16 vCPUs (Intel Xeon), summing to 66 s.", "r²SCAN+U single point with band energies, 2 runs (11 atoms, spin-polarised): 23 s (36 k-points, bands at 17 k-points) and 46 s (243 k-points, bands at 15 k-points) on 4 vCPUs (Intel Xeon).", "r²SCAN+U+SOC single point with band energies (11 atoms, 36 k-points, bands at 17 k-points): 10 s on 16 vCPUs (Intel Xeon).", "Together these used 70 vCPU-minutes."]}}